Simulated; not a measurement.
{"formula": "K2NpGeTe4", "space_group": "P2/m", "property": "effective masses", "method": {"name": "r²SCAN+rVV10 without spin–orbit coupling or phonons, as the bare bands' conductivity masses, averaged over each edge's carriers at 300 K", "program": "The DFT code and BoltzTraP2 26.3.1", "known_error": "We have no test on magnets or on bands as narrow as its electrons', whose masses depend strongly on the functional, and whose real carriers often hop as small polarons."}, "notes": ["A carrier's mass is the harmonic mean over directions.", "The distance to the next band is the least at one k-point, among the states within 0.1 eV of the edge.", "The moments are held in their order, which a real crystal may have lost at 300 K. Another order, even of nearly the same energy, can halve or double a heavy mass.", "Values are capped at 50 mₑ. A heavier mass is only rough, and the interpolation's noise can make it far too light.", "In reality an actinide's 5f bands are much changed by spin–orbit coupling and by correlation, which are left out, so the figures for any edge that is made of them are only a rough guide.", "The remaining notes are on the crystal's structure and ground state.", "A partly filled 5f shell has several states in r²SCAN, and a calculation can end in one that is up to 0.1 eV per atom above the lowest, with another gap and another ranking of the magnetic orders.", "The ground state's moments on neptunium are the spins alone, without the orbital moments that spin–orbit coupling brings. The real moments on neptunium, and their order, may be quite different, or they may vanish.", "With moments on an open 5f shell, the gap in r²SCAN+rVV10 was typically one to two thirds of HSE06's in our tests, both without spin–orbit coupling, which may narrow them.", "r²SCAN+rVV10 can choose the wrong magnetic order, or give one to a crystal that really has none."], "values": {"electron_mass_mₑ": 10, "electron_masses_by_direction_mₑ": {"along b": 4.1, "at 12° from a": 21, "at 12° from the normal to the ab plane": "over 50"}, "electron_density_of_states_mass_mₑ": 15, "effective_density_of_conduction_states_at_300_K_per_cm3": 1.4e+21, "distance_to_the_next_conduction_band_of_its_spin_eV": 0.0, "hole_mass_mₑ": 1.1, "hole_masses_by_direction_mₑ": {"along a": 0.54, "along b": 1.2, "normal to the ab plane": 12}, "hole_density_of_states_mass_mₑ": 2.2, "effective_density_of_valence_states_at_300_K_per_cm3": 8.3e+19, "distance_to_the_next_valence_band_of_its_spin_eV": 0.02}, "structure": {"cell": {"a": 7.748, "b": 4.462, "c": 8.363, "beta": 107.4}, "sites": [["K", "1a", 0, 0, 0], ["K", "1e", 0.5, 0.5, 0], ["Np", "1f", 0, 0.5, 0.5], ["Ge", "1g", 0.5, 0, 0.5], ["Te", "2m", 0.2397, 0, 0.7065], ["Te", "2n", 0.2655, 0.5, 0.2995]], "relaxed_in": "r²SCAN+rVV10", "starting_structure": "a calculated one from the Alexandria database"}, "ground_state": {"method": "r²SCAN+rVV10", "program": "dft", "energy_above_hull_meV_per_atom": 71, "magnetic_order": "antiferromagnetic"}, "notes_on_the_results": {"notes": ["Electrons: 4.11 mₑ along b, 21.4 at 12° from a and 150 at 12° from the normal to the ab plane, with a harmonic mean of 10.1. Their density-of-states mass, with all bands and valleys, is 14.9 mₑ. Two bands of one spin meet at the edge, to within 5 meV.", "The magnetic cell is twice as large as the crystal's primitive cell. That folds the bands, so the next band can be the same one, brought from another wavevector."]}, "run_times": {"this_property": ["r²SCAN+rVV10 single point with band energies, 7 runs (16 atoms, 72 k-points, spin-polarised): from 2.0 min (bands at 1 k-point) to 24 min (bands at 320 k-points) on 16 vCPUs (Intel Xeon), summing to 63 min.", "BoltzTraP2, band interpolation and Boltzmann transport (16 atoms, 12 bands, 745 irreducible k-points): 28 s on 4 vCPUs (AMD EPYC).", "Together these used 17 vCPU-hours."]}}